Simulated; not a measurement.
{"material": "amorphous SiO₂/largely crystalline HfO₂ with an oxide layer of La, at 3.6×10¹⁴ cations/cm²", "family": "thinner and thicker dipole layers between amorphous silica and largely crystalline hafnia", "design": {"dopant": "La", "codopant": null, "share": 50, "cations": 4}, "added_cations_1e14_per_cm2": {"La": 3.63}, "method": "Learned potentials made this structure. NEP89 quenched the two films, and PET-MAD relaxed them, and then, with every mass set to 25 u, melted the middle of the stack at 5000 K, held it at 3200 K for 4.5 ps, cooled it to 1400 K in 9 ps and then to 100 K, and relaxed it. r²SCAN at 500 eV (PAW, Γ point, dipole correction) then relaxed it for up to 12 steps, towards 0.12 eV/Å. Atoms tagged 0 stayed where the potentials put them, and those tagged 2 moved as one body. The undoped stacks' and crystalline oxides' values were calculated beforehand in the DFT code, with the same PAW files. A threshold shift is the vacuum step of a blank, which is the same stack with a layer of HfO₂, less this stack's. The blank's layer has as many cations as this one. What HSE06 adds to the blank is taken from a blank with eight. No cell was tested for whether bonds still join the silica to the hafnia.", "check_against_measurements": "At this dose the method failed its check. With La, Al and Y, mean shifts from the blank were 0.165 V off, where predicting no shift gives 0.166, though the three came out in the measured order. From the stack with no layer, which wasn't the check's zero, they were 0.05 V off. The measured values were interpolated or scaled from other doses, and the other elements and quantities are unchecked at this one. Measured with La alone, in other stacks: −55 mV for each 10¹⁴/cm² (Suarez-Segovia et al., IEEE Electron Device Letters), and −0.35 V from a cap of unknown dose (Sato et al., VLSI Symposium 2008).", "limits": "There is no silicon channel, gate metal or fixed charge, and the layer was put at the interface by hand. The potentials have no explicit long-range electrostatics. PET-MAD's energies favour large dipoles more than r²SCAN's do, so it probably exaggerates differences between layers. The slab's free faces can set its gap. The melt's height is fixed by an assumed volume for each oxide, which the added thickness mostly repeats.", "note": "This is one small glass. Its step scatters from glass to glass by 0.6 to 1.2 V, depending on the layer, so only the mean of many is a prediction. A state's shares are as the DFT code divides it among the atoms, and another division would give other shares.", "zero_of_the_shifts": "The blank only adds HfO₂ to HfO₂, which should shift nothing, yet its vacuum step lies 0.21 ± 0.05 V from that of the stack with no layer, for an unknown cause. So the zero of these shifts is unsure by about that much, and those from the blank were mostly more negative than the measured ones.", "threshold_shift_of_all_cells_V": {"mean": -0.358, "standard_error": 0.069, "cells": 128, "mean_from_the_stack_with_no_layer": -0.145}, "r2SCAN": {"vacuum_step_hafnia_less_silica_eV": -1.785, "slab_gap_eV": 3.513, "highest_filled_state_shares": {"O": 0.94, "Si": 0.01, "Hf": 0.01, "La": 0.04}, "lowest_empty_state_shares": {"O": 0.4, "Si": 0.0, "Hf": 0.58, "La": 0.02}, "threshold_shift_V": -0.09, "largest_force_left_eV_per_angstrom": 1.161, "dopants": {"La": {"effective_coordination_number": 4.88, "oxygen_bond_angstrom": 2.413, "share_of_its_oxygens_on_Si": 0.47, "share_of_its_oxygens_on_Hf": 0.68}}, "Si_O_Si_bridges": 41, "oxygens_on_one_Si": 14, "O_O_bonds": 0}, "structure_from_the_learned_potentials": {"cell_angstrom": [10.5, 10.5, 28.0], "elements": "O Si Si Si O O O Si O O O Si Si O Si O Si Si Si O Si O O Si O O O Si Si O O O O O Si O O Si O O Si O O O O Si O O Si O O O O Si O Si O O O Si Si O O Si O O O O O O O O Hf O O Hf O O O O Hf O O Hf Hf O Hf O O O Hf O Hf O O O O O Hf O Hf O O O Hf O O Hf O O Hf Hf O O Hf O O O O Hf Hf O O O O Hf O Hf O O Hf O O O Hf O O O Hf O Hf O O Hf O La La La O O O La O O", "tags": "1110001111100100011011100101100111000101100000110010101100000111001000012121221112122112221111122121211122121111212222112211112222121122222211211111111111", "positions_angstrom": [[3.795, 5.594, 11.738], [4.466, 4.204, 11.418], [6.678, 6.97, 9.093], [1.159, 3.825, 5.939], [6.919, 7.622, 5.955], [6.469, 1.469, 6.176], [0.109, 4.19, 9.84], [10.018, 2.906, 10.58], [2.956, 8.483, 10.923], [10.488, 0.625, 13.082], [7.062, 0.127, 17.15], [8.874, 3.632, 6.264], [10.361, 4.846, 8.44], [4.155, 5.54, 18.484], [3.841, 4.795, 5.743], [1.033, 4.197, 7.526], [7.846, 0.888, 6.854], [7.251, 1.094, 9.993], [8.823, 0.744, 12.93], [4.77, 3.497, 5.344], [7.322, 4.124, 10.52], [9.849, 1.59, 9.588], [0.684, 2.518, 11.616], [8.081, 8.376, 6.839], [1.217, 0.791, 8.176], [8.717, 3.681, 11.256], [1.856, 8.238, 7.357], [9.578, 7.996, 16.957], [0.26, 0.154, 9.27], [8.982, 2.022, 6.558], [10.392, 9.069, 8.808], [6.129, 4.464, 11.593], [5.888, 7.677, 10.311], [8.81, 8.413, 15.631], [2.26, 1.358, 7.073], [3.602, 4.779, 7.342], [3.718, 9.927, 8.566], [1.084, 0.974, 11.95], [2.317, 4.683, 5.15], [6.984, 2.703, 9.842], [4.674, 9.655, 13.974], [7.567, 8.204, 8.398], [1.594, 2.268, 5.924], [10.159, 4.002, 5.313], [4.715, 6.122, 5.421], [6.066, 3.047, 6.227], [0.432, 8.458, 14.181], [8.208, 0.844, 11.389], [0.318, 7.854, 7.832], [0.245, 6.421, 8.606], [0.899, 10.435, 10.73], [8.157, 9.908, 6.297], [5.892, 0.323, 10.326], [4.162, 3.597, 8.284], [2.616, 0.895, 12.364], [9.27, 8.446, 14.041], [7.372, 3.883, 5.703], [3.384, 2.216, 7.885], [7.768, 0.681, 8.439], [3.17, 9.232, 7.19], [5.41, 7.195, 6.431], [4.156, 3.805, 9.873], [7.402, 5.57, 9.676], [3.544, 1.81, 13.366], [5.585, 6.609, 7.946], [2.811, 0.039, 6.297], [4.128, 3.032, 12.475], [9.612, 7.793, 6.711], [8.996, 4.578, 7.587], [4.389, 8.449, 6.499], [5.712, 3.369, 7.799], [8.462, 9.799, 13.546], [4.167, 0.063, 22.421], [0.55, 7.322, 16.692], [5.639, 0.064, 21.036], [2.824, 10.45, 18.643], [2.874, 8.82, 22.793], [8.159, 7.062, 20.842], [9.424, 1.704, 18.241], [6.958, 8.886, 19.164], [2.981, 3.848, 18.682], [8.162, 3.563, 20.843], [5.046, 8.871, 12.597], [4.167, 3.563, 22.424], [6.751, 5.316, 21.327], [4.425, 0.423, 17.41], [0.23, 5.231, 17.319], [5.634, 7.064, 21.034], [0.068, 1.813, 22.844], [0.067, 8.814, 22.846], [5.621, 9.185, 17.253], [9.514, 9.148, 18.053], [8.322, 3.349, 18.784], [6.11, 2.477, 15.28], [4.403, 3.183, 17.503], [2.914, 0.064, 20.835], [5.315, 8.812, 22.849], [1.731, 8.812, 19.202], [9.419, 3.563, 22.424], [3.099, 9.227, 14.281], [1.5, 5.318, 21.322], [1.703, 10.346, 16.82], [9.833, 4.543, 18.823], [8.511, 2.037, 13.847], [1.504, 1.815, 21.32], [0.383, 7.066, 21.031], [9.816, 3.988, 15.963], [6.754, 1.813, 21.329], [2.615, 2.284, 14.595], [2.132, 1.848, 19.035], [3.062, 7.19, 18.706], [7.41, 6.922, 18.739], [5.639, 3.564, 21.037], [6.967, 5.124, 19.266], [1.503, 8.816, 21.319], [0.388, 0.065, 21.03], [0.066, 5.315, 22.846], [5.312, 5.315, 22.85], [8.942, 6.61, 17.551], [5.85, 1.923, 17.112], [9.417, 7.064, 22.423], [8.165, 0.057, 20.843], [6.166, 7.2, 17.235], [4.508, 6.48, 14.234], [1.802, 3.985, 17.013], [8.322, 0.122, 18.71], [2.912, 3.566, 20.839], [9.422, 0.061, 22.423], [8.125, 5.316, 22.797], [8.128, 1.816, 22.798], [4.602, 9.281, 10.301], [2.872, 5.32, 22.793], [8.649, 7.252, 13.201], [7.312, 3.539, 17.106], [6.752, 8.814, 21.327], [2.907, 7.073, 20.837], [0.386, 3.566, 21.031], [2.875, 1.816, 22.792], [4.164, 7.065, 22.422], [5.316, 1.813, 22.849], [1.849, 8.72, 15.721], [3.129, 7.553, 16.69], [8.125, 8.813, 22.8], [7.847, 3.485, 15.102], [1.671, 5.543, 19.075], [2.745, 7.329, 12.676], [6.398, 6.75, 12.917], [0.95, 2.086, 16.029], [6.981, 5.133, 14.62], [5.518, 9.19, 15.261], [6.897, 1.782, 19.18], [5.017, 5.389, 16.069], [4.267, 8.839, 18.788], [4.712, 0.759, 13.764]]}, "structure_after_r2SCAN": {"cell_angstrom": [10.5, 10.5, 28.0], "elements": "O Si Si Si O O O Si O O O Si Si O Si O Si Si Si O Si O O Si O O O Si Si O O O O O Si O O Si O O Si O O O O Si O O Si O O O O Si O Si O O O Si Si O O Si O O O O O O O O Hf O O Hf O O O O Hf O O Hf Hf O Hf O O O Hf O Hf O O O O O Hf O Hf O O O Hf O O Hf O O Hf Hf O O Hf O O O O Hf Hf O O O O Hf O Hf O O Hf O O O Hf O O O Hf O Hf O O Hf O La La La O O O La O O", "tags": "1110001111100100011011100101100111000101100000110010101100000111001000012121221112122112221111122121211122121111212222112211112222121122222211211111111111", "positions_angstrom": [[3.818, 5.576, 11.671], [4.423, 4.148, 11.405], [6.639, 7.008, 9.11], [1.159, 3.825, 5.939], [6.919, 7.622, 5.955], [6.469, 1.469, 6.176], [0.08, 4.207, 9.862], [9.919, 2.917, 10.552], [2.84, 8.291, 10.7], [10.272, 0.646, 13.19], [6.114, -0.059, 16.857], [8.874, 3.632, 6.264], [10.361, 4.846, 8.44], [3.014, 5.503, 17.945], [3.841, 4.795, 5.743], [1.033, 4.197, 7.526], [7.846, 0.888, 6.854], [7.152, 1.121, 9.925], [8.583, 0.612, 12.814], [4.77, 3.497, 5.344], [7.254, 4.144, 10.51], [9.848, 1.653, 9.503], [0.465, 2.499, 11.69], [8.081, 8.376, 6.839], [1.217, 0.791, 8.176], [8.649, 3.72, 11.243], [1.856, 8.238, 7.357], [9.109, 7.991, 16.712], [0.216, 0.171, 9.248], [8.982, 2.022, 6.558], [10.392, 9.069, 8.808], [6.073, 4.368, 11.616], [5.835, 7.722, 10.316], [8.97, 8.766, 15.32], [2.26, 1.358, 7.073], [3.602, 4.779, 7.342], [3.718, 9.927, 8.566], [0.882, 0.959, 12.003], [2.317, 4.683, 5.15], [6.949, 2.737, 9.786], [4.11, 9.562, 13.878], [7.567, 8.204, 8.398], [1.594, 2.268, 5.924], [10.159, 4.002, 5.313], [4.715, 6.122, 5.421], [6.066, 3.047, 6.227], [0.112, 8.031, 13.667], [8.167, 0.938, 11.269], [0.318, 7.854, 7.832], [0.245, 6.421, 8.606], [0.641, 10.425, 10.796], [8.157, 9.908, 6.297], [5.825, 0.328, 10.286], [4.162, 3.597, 8.284], [2.455, 0.953, 12.258], [8.991, 8.248, 13.723], [7.372, 3.883, 5.703], [3.384, 2.216, 7.885], [7.768, 0.681, 8.439], [3.17, 9.232, 7.19], [5.41, 7.195, 6.431], [4.116, 3.76, 9.868], [7.329, 5.598, 9.702], [3.278, 1.859, 13.375], [5.585, 6.609, 7.946], [2.811, 0.039, 6.297], [4.014, 2.992, 12.453], [9.612, 7.793, 6.711], [8.996, 4.578, 7.587], [4.389, 8.449, 6.499], [5.712, 3.369, 7.799], [8.291, 9.52, 12.964], [3.134, -0.034, 22.07], [0.116, 7.209, 16.676], [4.606, -0.033, 20.685], [1.885, 10.374, 18.321], [1.841, 8.723, 22.442], [7.126, 6.965, 20.491], [8.505, 1.567, 18.1], [6.044, 8.688, 18.818], [2.021, 3.725, 18.359], [7.13, 3.466, 20.492], [4.697, 8.996, 12.486], [3.134, 3.466, 22.073], [5.718, 5.219, 20.976], [3.515, 0.224, 17.134], [-0.699, 5.133, 17.047], [4.601, 6.967, 20.683], [-0.965, 1.716, 22.493], [-0.966, 8.717, 22.495], [4.608, 8.858, 17.112], [8.572, 8.881, 17.906], [7.441, 3.219, 18.497], [5.142, 2.623, 15.022], [3.573, 3.002, 17.396], [1.881, -0.033, 20.484], [4.282, 8.715, 22.498], [0.701, 8.788, 18.845], [8.386, 3.466, 22.073], [2.511, 9.17, 13.947], [0.468, 5.221, 20.971], [0.838, 10.349, 16.405], [8.589, 4.842, 18.515], [8.028, 1.704, 13.884], [0.471, 1.718, 20.97], [-0.65, 6.969, 20.68], [8.915, 3.817, 15.753], [5.721, 1.716, 20.978], [2.199, 2.425, 14.42], [1.179, 1.738, 18.718], [1.968, 7.173, 18.352], [6.834, 6.757, 18.336], [4.606, 3.467, 20.686], [6.002, 5.09, 18.9], [0.47, 8.719, 20.968], [-0.645, -0.032, 20.679], [-0.967, 5.218, 22.496], [4.279, 5.218, 22.499], [8.222, 6.652, 16.785], [4.934, 1.714, 16.811], [8.384, 6.967, 22.072], [7.132, -0.04, 20.492], [5.413, 6.977, 16.992], [3.653, 6.36, 14.113], [0.85, 3.825, 16.723], [7.351, -0.035, 18.396], [1.879, 3.469, 20.489], [8.389, -0.036, 22.072], [7.092, 5.219, 22.446], [7.095, 1.719, 22.447], [4.475, 9.265, 10.286], [1.839, 5.222, 22.442], [8.133, 6.971, 13.361], [6.482, 3.3, 16.807], [5.72, 8.717, 20.976], [1.874, 6.976, 20.486], [-0.646, 3.469, 20.68], [1.842, 1.719, 22.441], [3.131, 6.968, 22.071], [4.283, 1.716, 22.498], [1.201, 8.733, 15.346], [2.648, 8.028, 16.497], [7.092, 8.716, 22.449], [7.034, 3.327, 14.851], [0.629, 5.376, 18.786], [2.221, 7.098, 12.336], [5.836, 6.787, 12.987], [0.155, 2.01, 15.421], [6.285, 5.051, 14.484], [4.916, 8.846, 15.063], [5.928, 1.674, 18.829], [4.239, 5.12, 15.859], [3.299, 8.7, 18.77], [4.22, 0.668, 13.985]]}, "run_times": ["melt and quench of 2 cells with the learned potential PET-MAD, 64 runs (154 atoms): 1,943 to 4,357 s each on 4 vCPUs (AMD EPYC, Intel Xeon).", "r²SCAN relaxation, 128 runs (154 atoms): 103 to 865 s each on 16 vCPUs (AMD EPYC, Intel Xeon).", "HSE06 single point, 4 runs (154 atoms): 361 to 417 s each on 16 vCPUs (AMD EPYC)."]}